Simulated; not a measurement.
{"formula": "V6O11F", "space_group": "C2", "property": "orbital make-up of the electronic states", "method": {"name": "r²SCAN+U (U = 1 eV on V), with Löwdin's projections of the states", "program": "our DFT code", "known_error": "In our tests on eleven compounds of Cr to Ni, VASP's U, which acts on other orbitals than our DFT code's, gave the d states 1 to 9 points more of the valence edge, in one made the lowest empty state another band's, and moved the d states' centre up by up to 0.4 eV and the anion's p down by up to 0.6 in the five where those were compared, while another choice of orbitals often changes a share by 10 to 60% of itself."}, "notes": ["Our DFT code projects the states on free atoms' orbitals, made orthogonal by Löwdin's method, and our own script averages over energy, so counts and shares are approximate.", "A shell's centre is the mean energy of the middle 80% of its filled states, over all its element's atoms, and its marks are the means around their 10% and 90% points. Its count includes its share of the bonds, so a formally empty shell has one too.", "What a shell has below the lowest energy that is counted, as in the 2s bands of N, O and F, is left out, so its count can be short.", "Energies are from the Fermi level, and states are counted down to −12 eV. A shell may have gaps between its marks, so its centre is a mean and needn't be a level. Weight in a distant band can pull a mark far out, and the centre too.", "The U lowers the filled states of the shell that it acts on and raises the empty ones, so these figures depend on its size.", "Densities of states are of both spins, and are converged to about 5%, except beside narrow peaks and in dips. Those at the Fermi level are averaged over about 0.1 eV, so beside a steep edge they take in its tail.", "The rest of the states lies in shells that aren't named, such as most elements' outer s, or in no orbital, as between the atoms. Most metals' empty p shells aren't projected on, so their neighbours' counts and shares take in part of that weight.", "The remaining notes are on the crystal's structure and ground state.", "r²SCAN+U can choose the wrong magnetic order, or give one to a crystal that really has none.", "A U can give moments to a compound with one d electron that really has none, as it does the metal SrVO₃, and VO₂, whose ions really pair."], "caution": "The crystal's structure or ground state is in some doubt; see the notes after the results.", "structure": {"cell": {"a": 8.672, "b": 6.391, "c": 6.935, "beta": 110.56}, "sites": [["V", "2a", 0, 0, 0], ["V", "2b", 0, 0.0384, 0.5], ["V", "4c", 0.1674, 0.539, 0.6691], ["V", "4c", 0.1797, 0.5371, 0.1832], ["O", "2a", 0, 0.7299, 0], ["O", "4c", 0.0629, 0.5322, 0.3603], ["O", "4c", 0.0979, 0.0369, 0.2961], ["O", "4c", 0.1648, 0.8352, 0.6629], ["O", "4c", 0.1675, 0.2344, 0.6638], ["O", "4c", 0.2353, 0.0329, 0.0337], ["F", "2a", 0, 0.3293, 0]], "relaxed_in": "r²SCAN+U (U = 1 eV on V)", "starting_structure": "a calculated one from the Alexandria database"}, "values": {"filled_shells": {"V 3d": {"electrons_per_atom": 2.9, "centre_eV": -3.77, "lower_mark_eV": -6.7, "upper_mark_eV": -0.6}, "O 2p": {"electrons_per_atom": 4.9, "centre_eV": -4.47, "lower_mark_eV": -6.6, "upper_mark_eV": -2.5}, "F 2p": {"electrons_per_atom": 5.6, "centre_eV": -6.2, "lower_mark_eV": -7.5, "upper_mark_eV": -4.1}}, "states_at_the_fermi_level_per_eV_per_atom": 0.21, "mean_states_per_eV_per_atom_in_ranges_from_the_fermi_level": {"−1.5 to 0 eV": 0.25, "−0.3 to 0 eV": 0.19, "0 to 0.3 eV": 0.23, "0 to 1.5 eV": 0.37}, "shares_at_the_fermi_level_percent": {"V 3d": 88, "O 2p": 10, "the rest": 1}, "states_at_the_fermi_level_per_eV_per_atom_of_its_element": {"V 3d": 0.55, "O 2p": 0.036, "F 2p": 0.009}}, "ground_state": {"method": "r²SCAN+U", "program": "our DFT code", "energy_above_hull_meV_per_atom": 6, "magnetic_order": "ferromagnetic"}, "notes_on_the_results": {"notes": ["Within 1.5 eV of the Fermi level the density of states, per eV and atom and averaged over about 0.1 eV, is highest (0.84) at the upper end of that range. Unaveraged, it is under 0.002, as in a gap or a very light band, from about −0.58 to −0.28 eV.", "The remaining notes are on the crystal's structure and ground state.", "The electrons with a U may settle in several states, and this is the lowest that a search found in this cell.", "The ground state's Fermi level lies about 0.3 eV above a gap of about 0.4 eV, with 1 electron between them for every 18 atoms.", "The crystal comes out as a metal with its U, which suits insulators: a U favours moments, and an order of charges or orbitals that would open a gap can be missed."]}, "run_times": {"this_property": ["Our DFT code, r²SCAN+U single point with density of states (18 atoms, 294 k-points, 1,690-point k-mesh for the density of states, spin-polarised): 3.7 min on 16 vCPUs (AMD EPYC)."]}}